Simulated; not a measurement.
{"formula": "C19H9F6O3P", "space_group": "R-3c", "property": "band gap", "method": {"name": "HSE06, without phonons or spin–orbit coupling, but for the values that name the coupling", "program": "dft", "known_error": ""}, "values": {"band_gap_eV": 2.57, "gap_type": "direct", "valence_top_at": "Γ", "conduction_bottom_at": "Γ", "least_direct_gap_eV": 2.57, "band_gap_with_spin_orbit_eV": 2.57}, "structure": {"cell": {"a": 12.756, "c": 16.429}, "sites": [["C", "6a", 0, 0, 0.25], ["C", "18e", 0.1088, 0, 0.25], ["C", "18e", 0.3227, 0, 0.25], ["C", "36f", 0.0067, 0.4513, 0.9122], ["C", "36f", 0.1075, 0.2181, 0.7481], ["H", "18e", 0.4077, 0, 0.25], ["H", "36f", 0.0783, 0.5289, 0.5914], ["P", "6b", 0, 0, 0], ["O", "18e", 0.7828, 0, 0.25], ["F", "36f", 0.0511, 0.1192, 0.057]], "relaxed_in": "r²SCAN+rVV10", "starting_structure": "a measured one from the Crystallography Open Database"}, "ground_state": {"method": "r²SCAN+rVV10", "program": "dft", "energy_above_hull_meV_per_atom": 194, "band_gap_eV": 2.0, "magnetic_order": "none"}, "notes_on_the_results": {"notes": ["Spin–orbit coupling doesn't change the gap in r²SCAN on this structure, and so is taken not to change HSE06's.", "The remaining notes are on the crystal's structure and ground state.", "Its volume ends 5% smaller than in the measured structure from which it began. The calculation leaves out thermal and zero-point expansion."]}, "run_times": {"this_property": ["HSE06 single point with band energies (76 atoms, 3×3×3 k-mesh, bands at 3 k-points): 60 s on 32 vCPUs (Intel Xeon).", "r²SCAN single point, 2 runs (76 atoms): 17 s (54 k-points) and 19 s (3×3×3 k-mesh) on 16 vCPUs (Intel Xeon).", "r²SCAN single point with band energies, 2 runs (76 atoms, 3×3×3 k-mesh): 21 s (bands at 3 k-points) and 22 s (bands at 24 k-points) on 16 vCPUs (Intel Xeon).", "r²SCAN+SOC single point with band energies (76 atoms, 3×3×3 k-mesh, with a search for the band edges over many further k-points): 47 s on 16 vCPUs (Intel Xeon).", "Together these used 66 vCPU-minutes.", "Of these, the runs added for a study of the band edges with spin–orbit coupling (methods run: r²SCAN, r²SCAN+SOC) used 34 vCPU-minutes.", "A calculation may also rest on runs that weren't added for it."]}}